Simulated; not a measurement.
{"formula": "Hf2Pd4Cu3", "space_group": "C2/m", "property": "Bader charges", "method": {"name": "r²SCAN, with Bader's analysis of the density", "program": "our DFT code", "known_error": "In our tests on over 100 crystals, our DFT code's and VASP's mean charges of an element differed by 0.01 e in the median, and by about 0.3 e at most, in perchlorates, where our DFT code's match a calculation with all the electrons."}, "notes": ["Sites are numbered by element in the order of the structure's list, and are given only where an element's atoms differ by 0.05 e or more.", "A Bader charge is not an oxidation state: in a salt it's usually smaller, and in an alloy it also counts how the atoms share the space.", "Our own script averages the atoms' charges, and gives any maximum of the density on a bond between two like atoms of a non-metal or metalloid to those atoms.", "Electrons between the atoms, as in an electride, count as an atom's unless the density has a maximum there.", "The values leave out spin–orbit coupling."], "structure": {"cell": {"a": 8.683, "b": 3.926, "c": 8.265, "beta": 107.76}, "sites": [["Hf", "4i", 0.3247, 0, 0.7717], ["Pd", "4i", 0.015, 0, 0.3385], ["Pd", "4i", 0.3392, 0, 0.1109], ["Cu", "2a", 0, 0, 0], ["Cu", "4i", 0.3432, 0, 0.4495]], "relaxed_in": "r²SCAN", "starting_structure": "a calculated one from the Alexandria database"}, "values": {"mean_charges_e": {"Hf": 1.76, "Pd": -0.74, "Cu": -0.19}, "charges_of_unlike_sites_e": {"Pd1": -0.7, "Pd2": -0.77, "Cu1": -0.15, "Cu2": -0.21}, "mean_basin_volumes_Å3": {"Hf": 12.6, "Pd": 17.5, "Cu": 13.0}}, "ground_state": {"method": "r²SCAN", "program": "our DFT code", "energy_above_hull_meV_per_atom": 74, "magnetic_order": "none"}, "run_times": {"this_property": ["Our DFT code, r²SCAN single point with Bader charges (9 atoms, 675 k-points): 11 s on 16 vCPUs (AMD EPYC)."]}}